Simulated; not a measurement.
{"formula": "Y2Rh12Ge7", "space_group": "P-6", "property": "relaxed structure and formation energy", "method": {"name": "r²SCAN", "program": "dft", "known_error": "On alloys and other crystals with few anions or none in our tests, it missed measured formation enthalpies by 0.05 eV per atom and volumes by 1.5% on average. Its competing phases and elements may have used any of our builds. Put on one zero, their energies agreed within 0.13 meV per atom in nine of ten, but about one magnetic run in fifty ended in another state."}, "notes": ["A learned potential took the relaxation's first steps, and DFT finished it. No distortion of lower symmetry was looked for, except any that an order of spins or orbitals brings, so the crystal may be unstable against one.", "The hull is built from a list of measured and predicted phases of these elements, in the same method. Most of those were relaxed by a learned potential and then loosely by DFT, which in a few left the potential's cell as it was.", "In our tests the cohesive energies of 22 transition metals missed by 0.4 eV per atom on average, and a compound carries its elements' errors in proportion.", "The states at the Fermi level are averaged over about 0.1 eV.", "A label such as Y1 counts that element's sites, in the structure's order.", "The formation energy is relative to hcp Y (ferromagnetic in r²SCAN, unlike the real metal; the moments lower that metal by about 40 meV per Y atom), fcc Rh and diamond Ge.", "Our list of phases has no other structure of this formula, so none was compared."], "values": {"formation_energy_eV_per_atom": -0.753, "energy_above_hull_meV_per_atom": 0, "cohesive_energy_eV_per_atom": 5.55, "band_gap_eV": 0.0, "states_at_fermi_level_per_eV_per_atom": 0.34, "unenhanced_sommerfeld_coefficient_mJ_per_K2_per_mol_of_atoms": 0.79, "density_g_per_cm3": 9.75, "volume_Å3_per_atom": 15.57, "magnetic_order": "none", "dimensions_of_bonding": 3, "is_polar": false, "nearest_neighbours_Å": {"Rh–Ge": 2.36, "Y–Ge": 3.1}, "neighbours": {"Y1": "6 Ge at 3.10 Å and 12 Rh (6 at 3.17, 3 at 3.34 and 3 at 3.50 Å)", "Y2": "6 Ge at 3.10 Å and 9 Rh (6 at 3.13 and 3 at 3.46 Å)", "Rh1 and Rh3": "4 Ge at 2.42 to 2.54 Å, 5 Rh at 2.79 to 2.96 Å and 3 Y at 3.13 to 3.50 Å", "Rh2": "4 Ge (1 at 2.36, 1 at 2.42 and 2 at 2.45 Å), 7 Rh (1 at 2.79, 2 at 2.81 and 4 at 2.96 Å) and 1 Y at 3.34 Å", "Rh4": "5 Ge (1 at 2.46, 2 at 2.55 and 2 at 2.85 Å) and 7 Rh (1 at 2.84 and 6 at 2.96 Å)", "Ge1": "9 Rh (3 at 2.36 and 6 at 2.85 Å)", "Ge2 and Ge3": "7 Rh at 2.42 to 2.55 Å and 2 Y at 3.10 Å"}, "shortest_distances_of_other_pairs_Å": {"Ge–Ge": 3.53, "Y–Y": 3.88}, "lowest_mixture_of_other_formulas": [{"formula": "YRh6Ge4", "space_group": "P-6m2", "share_of_atoms": 0.786, "formation_energy_eV_per_atom": -0.78, "structure_is_by_analogy": true}, {"formula": "YRh4Ge2", "space_group": "Pnma", "share_of_atoms": 0.167, "formation_energy_eV_per_atom": -0.792, "structure_is_from": "the Materials Project"}, {"formula": "Rh", "share_of_atoms": 0.048}], "energy_above_that_mixture_meV_per_atom": -8}, "structure": {"cell": {"a": 9.866, "c": 3.88}, "sites": [["Y", "1a", 0, 0, 0], ["Y", "1d", "1/3", "2/3", 0.5], ["Rh", "3j", 0.111, 0.397, 0], ["Rh", "3j", 0.3911, 0.2089, 0], ["Rh", "3k", 0.0488, 0.7736, 0.5], ["Rh", "3k", 0.5326, 0.0897, 0.5], ["Ge", "1e", "2/3", "1/3", 0], ["Ge", "3j", 0.0678, 0.6188, 0], ["Ge", "3k", 0.2628, 0.0418, 0.5]], "relaxed_in": "r²SCAN", "before_relaxation": {"source": "a calculated one from the Alexandria database", "space_group": "P-6", "cell": {"a": 9.956, "c": 3.907}, "sites": [["Y", "1a", 0, 0, 0], ["Y", "1d", "1/3", "2/3", 0.5], ["Rh", "3j", 0.1115, 0.3975, 0], ["Rh", "3j", 0.3906, 0.2088, 0], ["Rh", "3k", 0.0488, 0.7738, 0.5], ["Rh", "3k", 0.5344, 0.0928, 0.5], ["Ge", "1e", "2/3", "1/3", 0], ["Ge", "3j", 0.0679, 0.6184, 0], ["Ge", "3k", 0.2623, 0.0418, 0.5]]}}, "notes_on_the_results": {"notes": ["No lower state came from starting with parallel spins."]}, "run_times": {"relaxation_and_ground_state": ["The learned potential PET-MAD, first guess at the structure, which DFT may not use (21 atoms): 14 s on 4 vCPUs (AMD EPYC).", "r²SCAN single point, 2 runs (21 atoms): 34 s (144 k-points, light settings) and 56 s (54 k-points, spin-polarised) on 4 vCPUs (Intel Xeon).", "r²SCAN single point, 3 runs (21 atoms): from 15 s (325 k-points) to 23 s (144 k-points, spin-polarised, light settings) on 16 vCPUs (Intel Xeon), summing to 61 s.", "r²SCAN relaxation (21 atoms, 160 k-points, 6 steps): 37 s on 16 vCPUs (Intel Xeon).", "r²SCAN single point with band energies (21 atoms, 160 k-points, bands at 113 k-points): 37 s on 16 vCPUs (Intel Xeon).", "Together these used 43 vCPU-minutes."]}}